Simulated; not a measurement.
{"material": "amorphous SiO₂/largely crystalline HfO₂ with an oxide layer of 75% Ba and 25% Sr", "family": "dipole layers between amorphous silica and largely crystalline hafnia", "design": {"dopant": "Sr", "codopant": "Ba", "share": 75}, "added_cations_1e14_per_cm2": {"Ba": 5.44, "Sr": 1.81}, "method": "Learned potentials made this structure. NEP89 quenched the two films, and PET-MAD relaxed them, and then, with every mass set to 25 u, melted the middle of the stack at 5000 K, held it at 3200 K for 4.5 ps, cooled it to 1400 K in 9 ps and then to 100 K, and relaxed it. r²SCAN at 500 eV (PAW, Γ point, dipole correction) then relaxed it for up to 12 steps, towards 0.12 eV/Å. Atoms tagged 0 stayed where the potentials put them, and those tagged 2 moved as one body. The undoped stacks' and crystalline oxides' values were calculated beforehand in the DFT code, with the same PAW files. A threshold shift is the vacuum step of a blank, which is the same stack with a layer of HfO₂, less this stack's.", "check_against_measurements": "This method missed its check: for six elements, differences between mean shifts were 0.32 V off, where 0.25 was allowed and predicting no change gives 0.44. That supports a large change's direction, and not its size. The other quantities are unchecked. No measured shift was compared for Ba. Measured with Sr alone, in other stacks: the most negative of five caps of unknown dose (Kirsch et al., Applied Physics Letters, 2008), whose shifts were 0.25 to 0.6 V in size (Sivasubramani et al., VLSI Symposium 2007).", "limits": "There is no silicon channel, gate metal or fixed charge, and the layer was put at the interface by hand. The potentials have no explicit long-range electrostatics. PET-MAD's energies favour large dipoles more than r²SCAN's do, so it probably exaggerates differences between layers. The slab's free faces can set its gap. The melt's height is fixed by an assumed volume for each oxide, which the added thickness mostly repeats.", "note": "This is one small glass. Its step scatters from glass to glass by 0.6 to 1.2 V, depending on the layer, so only the mean of many is a prediction. A state's shares are as the DFT code divides it among the atoms, and another division would give other shares.", "zero_of_the_shifts": "The blank only adds HfO₂ to HfO₂, which should shift nothing, yet its vacuum step lies 0.26 ± 0.05 V from that of the stack with no layer, for an unknown cause. So the zero of these shifts is unsure by about that much, and those from the blank were mostly more negative than the measured ones.", "threshold_shift_of_all_cells_V": {"mean": -1.369, "standard_error": 0.078, "cells": 128, "mean_from_the_stack_with_no_layer": -1.104}, "r2SCAN": {"vacuum_step_hafnia_less_silica_eV": -1.337, "slab_gap_eV": 3.316, "highest_filled_state_shares": {"Si": 0.02, "O": 0.95, "Hf": 0.0, "Ba": 0.02, "Sr": 0.0}, "lowest_empty_state_shares": {"Si": 0.0, "O": 0.41, "Hf": 0.59, "Ba": 0.0, "Sr": 0.0}, "threshold_shift_V": 0.716, "largest_force_left_eV_per_angstrom": 0.059, "dopants": {"Ba": {"effective_coordination_number": 5.95, "oxygen_bond_angstrom": 2.719, "share_of_its_oxygens_on_Si": 0.72, "share_of_its_oxygens_on_Hf": 0.34}, "Sr": {"effective_coordination_number": 4.98, "oxygen_bond_angstrom": 2.478, "share_of_its_oxygens_on_Si": 0.82, "share_of_its_oxygens_on_Hf": 0.18}}, "Si_O_Si_bridges": 41, "oxygens_on_one_Si": 14, "O_O_bonds": 0}, "structure_from_the_learned_potentials": {"cell_angstrom": [10.5, 10.5, 30.0], "elements": "Si O O Si Si O O O O Si O O O Si O Si O Si O O O O Si O Si Si Si Si O O Si O O O Si Si Si Si O O O O Si O O O Si O O O O O O O O Si O O O O O O O O O Si O Si O Si O Si O O O Hf O O Hf O Hf Hf Hf O O Hf Hf O Hf O O O Hf O Hf O O O O O Hf Hf O O Hf O Hf O O O O O O Hf Hf O O Hf O O O O O Hf O Hf O O O Hf O Hf O O O Hf Hf O O Hf O O O O Ba O Ba Sr O Ba O O O O O Ba Ba O Sr Ba", "tags": "0111101011101010110111000111001100110100100001010011111111011110001000012122112121212112222112111121222122111121111221221211222222122112121121211111111111111111", "positions_angstrom": [[6.169, 8.598, 8.675], [0.905, 6.291, 11.463], [9.705, 2.94, 10.254], [2.212, 0.024, 12.485], [9.026, 2.376, 14.665], [3.147, 6.063, 6.916], [3.398, 5.455, 11.019], [7.966, 6.501, 6.173], [5.326, 8.131, 9.948], [9.936, 9.906, 11.151], [3.981, 1.359, 19.188], [3.481, 0.656, 8.336], [7.53, 6.996, 10.728], [1.668, 5.991, 7.606], [1.735, 0.021, 14.008], [1.436, 3.488, 6.307], [8.056, 7.884, 13.653], [7.706, 9.338, 13.105], [7.749, 8.847, 8.867], [0.387, 6.275, 14.167], [4.887, 1.286, 10.377], [3.728, 9.857, 12.47], [9.06, 3.06, 6.653], [9.16, 4.525, 7.297], [2.323, 1.757, 8.523], [9.132, 3.209, 11.809], [3.63, 4.72, 12.468], [2.265, 6.57, 10.66], [2.502, 4.258, 5.294], [5.231, 5.897, 5.516], [8.617, 7.705, 9.658], [9.827, 3.642, 15.318], [0.892, 1.212, 9.045], [1.892, 6.64, 9.086], [6.277, 7.966, 11.236], [4.021, 2.614, 16.477], [6.396, 6.218, 6.66], [3.784, 8.215, 12.648], [6.425, 4.864, 7.597], [9.197, 1.808, 7.686], [7.556, 3.373, 11.86], [5.918, 7.503, 7.516], [6.14, 3.351, 7.02], [2.119, 2.193, 6.971], [5.834, 2.175, 8.09], [2.9, 2.832, 9.605], [3.899, 4.96, 5.943], [5.289, 7.54, 12.429], [10.445, 3.09, 5.712], [4.702, 3.563, 6.271], [3.291, 7.869, 14.117], [2.542, 1.507, 11.874], [9.829, 4.606, 12.361], [6.886, 10.26, 14.106], [4.638, 5.215, 13.568], [3.632, 2.218, 10.914], [4.274, 3.284, 11.932], [9.298, 0.455, 10.076], [7.493, 2.953, 6.138], [2.047, 4.522, 13.001], [9.769, 8.425, 10.492], [2.879, 7.891, 11.33], [9.166, 9.979, 12.588], [9.209, 6.753, 8.504], [0.376, 6.528, 6.686], [5.028, 0.92, 8.754], [1.016, 10.005, 11.505], [9.854, 1.72, 9.168], [5.696, 10.062, 8.254], [9.309, 6.097, 7.056], [1.32, 4.409, 7.667], [0.645, 5.462, 12.83], [7.365, 10.076, 22.888], [2.055, 9.233, 21.075], [2.112, 2.341, 24.654], [5.616, 3.712, 23.179], [7.441, 2.675, 14.713], [3.822, 9.045, 19.168], [3.867, 6.296, 24.282], [5.689, 1.19, 20.86], [2.115, 3.711, 23.181], [5.765, 8.091, 19.071], [9.115, 8.962, 23.181], [7.329, 9.496, 18.917], [5.618, 5.15, 24.705], [7.394, 0.142, 20.641], [0.53, 5.323, 20.623], [7.364, 7.55, 22.697], [0.367, 6.297, 24.282], [0.362, 7.549, 22.697], [9.115, 7.592, 24.654], [7.402, 4.082, 19.176], [1.933, 8.069, 19.166], [5.617, 10.4, 24.704], [2.191, 2.494, 19.179], [9.448, 1.01, 15.437], [5.631, 4.018, 21.083], [2.595, 2.042, 17.241], [2.112, 7.59, 24.656], [7.671, 6.97, 19.51], [2.114, 8.961, 23.183], [7.367, 6.297, 24.281], [3.86, 7.549, 22.698], [9.258, 7.952, 17.053], [0.365, 1.048, 24.279], [0.365, 10.075, 22.891], [0.361, 0.166, 20.652], [5.326, 6.373, 20.129], [0.417, 9.455, 19.006], [0.013, 6.879, 19.477], [0.361, 2.299, 22.695], [2.341, 6.412, 20.299], [2.132, 1.178, 20.748], [9.131, 2.777, 19.588], [7.199, 5.396, 20.605], [9.115, 10.4, 24.705], [3.859, 2.299, 22.695], [5.626, 2.647, 19.363], [0.367, 4.826, 22.892], [2.116, 10.399, 24.705], [7.506, 1.609, 19.058], [5.613, 2.342, 24.65], [0.25, 1.623, 19.107], [3.836, 5.155, 20.707], [2.118, 5.149, 24.706], [3.866, 1.048, 24.279], [9.112, 2.342, 24.65], [3.866, 4.825, 22.891], [5.613, 7.592, 24.653], [9.116, 3.713, 23.179], [9.108, 1.34, 20.987], [7.366, 1.048, 24.278], [3.865, 10.075, 22.891], [9.112, 9.3, 20.997], [4.317, 1.55, 15.276], [5.615, 8.963, 23.18], [3.898, 10.491, 20.648], [7.361, 2.301, 22.694], [5.682, 9.209, 21.022], [9.124, 8.296, 18.917], [9.116, 5.15, 24.705], [2.133, 7.527, 17.312], [7.366, 4.828, 22.889], [5.357, 7.872, 17.219], [7.14, 0.614, 16.483], [2.068, 3.974, 21.079], [0.046, 5.649, 16.703], [3.96, 6.262, 15.804], [0.359, 4.108, 19.065], [7.37, 5.392, 13.528], [6.904, 9.388, 11.65], [5.401, 2.617, 17.37], [3.463, 4.032, 15.992], [9.604, 2.203, 13.045], [9.134, 4.386, 21.043], [3.529, 9.7, 16.012], [10.319, 8.864, 14.82], [3.82, 3.924, 19.183], [6.006, 1.748, 13.061], [1.567, 2.488, 14.663]]}, "structure_after_r2SCAN": {"cell_angstrom": [10.5, 10.5, 30.0], "elements": "Si O O Si Si O O O O Si O O O Si O Si O Si O O O O Si O Si Si Si Si O O Si O O O Si Si Si Si O O O O Si O O O Si O O O O O O O O Si O O O O O O O O O Si O Si O Si O Si O O O Hf O O Hf O Hf Hf Hf O O Hf Hf O Hf O O O Hf O Hf O O O O O Hf Hf O O Hf O Hf O O O O O O Hf Hf O O Hf O O O O O Hf O Hf O O O Hf O Hf O O O Hf Hf O O Hf O O O O Ba O Ba Sr O Ba O O O O O Ba Ba O Sr Ba", "tags": "0111101011101010110111000111001100110100100001010011111111011110001000012122112121212112222112111121222122111121111221221211222222122112121121211111111111111111", "positions_angstrom": [[6.169, 8.598, 8.675], [0.957, 6.298, 11.449], [9.706, 2.969, 10.199], [2.291, -0.022, 12.427], [9.124, 2.344, 14.573], [3.147, 6.063, 6.916], [3.432, 5.416, 10.947], [7.966, 6.501, 6.173], [5.368, 8.118, 9.967], [10.02, 9.894, 11.108], [4.192, 1.092, 19.01], [3.481, 0.656, 8.336], [7.588, 6.986, 10.726], [1.668, 5.991, 7.606], [1.826, -0.048, 13.951], [1.436, 3.488, 6.307], [8.135, 7.887, 13.624], [7.817, 9.337, 13.049], [7.749, 8.847, 8.867], [0.444, 6.247, 14.12], [4.909, 1.273, 10.371], [3.812, 9.835, 12.403], [9.06, 3.06, 6.653], [9.16, 4.525, 7.297], [2.323, 1.757, 8.523], [9.151, 3.228, 11.75], [3.675, 4.705, 12.402], [2.313, 6.556, 10.639], [2.502, 4.258, 5.294], [5.231, 5.897, 5.516], [8.639, 7.717, 9.645], [9.972, 3.59, 15.19], [0.892, 1.212, 9.045], [1.892, 6.64, 9.086], [6.351, 7.966, 11.232], [4.202, 2.494, 16.31], [6.396, 6.218, 6.66], [3.869, 8.202, 12.629], [6.425, 4.864, 7.597], [9.197, 1.808, 7.686], [7.58, 3.422, 11.808], [5.918, 7.503, 7.516], [6.14, 3.351, 7.02], [2.119, 2.193, 6.971], [5.834, 2.175, 8.09], [2.913, 2.827, 9.602], [3.899, 4.96, 5.943], [5.384, 7.562, 12.447], [10.445, 3.09, 5.712], [4.702, 3.563, 6.271], [3.358, 7.864, 14.094], [2.581, 1.485, 11.86], [9.88, 4.596, 12.312], [6.984, 10.275, 14.014], [4.697, 5.23, 13.471], [3.659, 2.205, 10.899], [4.308, 3.265, 11.909], [9.324, 0.462, 10.091], [7.493, 2.953, 6.138], [2.102, 4.505, 12.958], [9.83, 8.429, 10.43], [2.963, 7.85, 11.325], [9.29, 9.941, 12.56], [9.209, 6.753, 8.504], [0.376, 6.528, 6.686], [5.028, 0.92, 8.754], [1.11, 9.972, 11.426], [9.854, 1.72, 9.168], [5.696, 10.062, 8.254], [9.309, 6.097, 7.056], [1.32, 4.409, 7.667], [0.696, 5.432, 12.787], [7.592, 9.782, 22.714], [2.272, 8.973, 20.919], [2.338, 2.047, 24.479], [5.842, 3.418, 23.004], [7.549, 2.656, 14.672], [4.042, 8.791, 19.027], [4.094, 6.002, 24.107], [5.889, 0.935, 20.703], [2.342, 3.417, 23.006], [5.998, 7.843, 18.917], [9.341, 8.668, 23.006], [7.551, 9.264, 18.779], [5.844, 4.856, 24.53], [7.606, -0.095, 20.497], [0.756, 5.063, 20.453], [7.59, 7.256, 22.522], [0.594, 6.003, 24.107], [0.589, 7.255, 22.522], [9.342, 7.298, 24.48], [7.616, 3.854, 18.982], [2.146, 7.825, 19.034], [5.843, 10.106, 24.529], [2.409, 2.26, 19.032], [9.572, 0.976, 15.327], [5.854, 3.749, 20.912], [2.805, 1.862, 17.081], [2.339, 7.296, 24.482], [7.894, 6.727, 19.37], [2.341, 8.667, 23.008], [7.593, 6.003, 24.106], [4.086, 7.255, 22.523], [9.466, 7.741, 16.932], [0.592, 0.754, 24.104], [0.592, 9.781, 22.716], [0.582, -0.071, 20.497], [5.55, 6.092, 19.926], [0.635, 9.224, 18.86], [0.232, 6.644, 19.346], [0.588, 2.005, 22.52], [2.564, 6.134, 20.112], [2.357, 0.924, 20.59], [9.351, 2.528, 19.4], [7.416, 5.131, 20.418], [9.342, 10.106, 24.53], [4.085, 2.005, 22.521], [5.827, 2.397, 19.196], [0.593, 4.532, 22.717], [2.342, 10.105, 24.53], [7.7, 1.377, 18.921], [5.839, 2.048, 24.475], [0.48, 1.379, 18.943], [4.063, 4.897, 20.547], [2.344, 4.855, 24.531], [4.092, 0.754, 24.105], [9.339, 2.048, 24.476], [4.092, 4.531, 22.716], [5.839, 7.298, 24.478], [9.342, 3.419, 23.004], [9.332, 1.108, 20.806], [7.592, 0.754, 24.103], [4.091, 9.781, 22.716], [9.334, 9.061, 20.847], [4.459, 1.473, 15.072], [5.841, 8.669, 23.006], [4.117, 10.235, 20.486], [7.587, 2.007, 22.519], [5.908, 8.947, 20.866], [9.338, 8.065, 18.786], [9.343, 4.856, 24.53], [2.334, 7.344, 17.176], [7.593, 4.534, 22.714], [5.606, 7.692, 17.067], [7.314, 0.447, 16.365], [2.294, 3.705, 20.913], [0.292, 5.496, 16.603], [4.133, 6.188, 15.696], [0.606, 3.87, 18.891], [7.435, 5.395, 13.518], [7.01, 9.384, 11.6], [5.576, 2.42, 17.211], [3.641, 3.933, 15.907], [9.626, 2.174, 12.936], [9.358, 4.102, 20.862], [3.643, 9.663, 15.962], [10.469, 8.758, 14.726], [4.033, 3.675, 19.028], [6.091, 1.759, 13.01], [1.679, 2.406, 14.58]]}, "run_times": ["melt and quench of 2 cells with the learned potential PET-MAD, 64 runs (160 atoms): 3,698 to 8,943 s each on 4 vCPUs (AMD EPYC, Intel Xeon).", "r²SCAN relaxation, 128 runs (160 atoms): 133 to 767 s each on 16 vCPUs (AMD EPYC, Intel Xeon).", "HSE06 single point, 4 runs (160 atoms): 456 to 1,087 s each on 16 vCPUs (AMD EPYC, Intel Xeon)."]}